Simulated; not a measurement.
{"material": "amorphous Si₈₇Mg₁₃ oxynitride with 43% N", "nominal_atomic_percent": {"Mg": 5.12, "N": 26.06, "O": 34.55, "Si": 34.26}, "how_its_cells_were_made": "The learned potential PET-MAD-S 1.6 cooled 6 melts of about 100 atoms (starting temperature 3700 to 4400 K) at 81 to 97 K/ps, with its pressure corrected to DFT's, to 45% of their starting temperature, and then to 300 K in a few ps. VASP, in r²SCAN+rVV10 without spin, then relaxed each glass's atoms and volume at 0 K. Springs kept the hot anions from pairing. So fast a quench leaves more disorder than a real glass has, and the composition may really crystallise or unmix.", "cell": "Number 3 of 6. One cell's values scatter about the glass's.", "atoms_in_the_cell": {"Mg": 5, "N": 26, "O": 34, "Si": 34}, "structure": {"method": "A learned potential's quench, last relaxed in r²SCAN+rVV10 by our DFT code.", "cubic_cell_side_angstrom": 10.553, "positions_angstrom": {"Mg": [[4.97, 10.43, 7.74], [4.39, 3.11, 1.42], [2.01, 8.59, 7.13], [5.55, 7.88, 3.2], [6.47, 7.37, 7.0]], "N": [[7.91, 5.94, 7.2], [3.68, 4.22, 7.55], [0.86, 6.06, 0.94], [6.97, 5.73, 0.31], [3.59, 2.69, 10.01], [9.76, 3.94, 10.5], [2.5, 4.03, 2.45], [0.63, 9.98, 7.54], [1.46, 6.1, 3.93], [2.94, 0.0, 4.03], [5.66, 8.09, 10.38], [6.4, 3.89, 5.68], [6.19, 3.08, 0.53], [2.97, 2.66, 5.15], [7.04, 0.05, 0.81], [7.97, 2.8, 7.2], [8.52, 8.41, 10.49], [6.03, 5.86, 3.33], [0.01, 2.03, 8.44], [8.88, 9.55, 5.49], [10.12, 6.37, 9.06], [1.5, 4.3, 9.43], [4.39, 5.2, 10.17], [3.91, 7.99, 4.37], [4.64, 0.04, 9.77], [0.73, 8.5, 10.33]], "O": [[2.98, 7.48, 9.83], [8.64, 0.25, 7.76], [1.97, 0.36, 9.94], [3.54, 9.63, 6.61], [6.33, 4.35, 8.54], [10.4, 6.24, 6.23], [7.26, 7.48, 1.94], [2.82, 6.65, 6.53], [1.04, 2.25, 0.69], [6.46, 9.31, 6.9], [1.29, 1.69, 3.21], [2.62, 1.63, 7.58], [5.38, 10.2, 4.81], [9.53, 7.37, 3.93], [3.51, 1.17, 1.49], [9.97, 0.06, 0.5], [4.63, 9.49, 1.87], [2.85, 6.98, 1.8], [4.8, 6.84, 8.16], [8.99, 9.53, 2.58], [5.4, 6.06, 5.99], [7.24, 1.01, 5.34], [7.09, 8.68, 4.22], [4.92, 3.45, 3.44], [1.33, 8.08, 5.29], [5.14, 1.83, 6.85], [0.86, 1.25, 5.76], [8.38, 4.87, 2.32], [10.46, 3.73, 2.55], [8.44, 2.23, 1.66], [8.1, 1.82, 9.68], [3.75, 5.17, 4.65], [1.89, 9.7, 1.66], [9.35, 8.23, 7.87]], "Si": [[0.25, 5.25, 10.13], [8.82, 1.78, 8.27], [5.49, 9.78, 0.39], [3.43, 1.1, 10.28], [0.49, 2.93, 9.83], [7.3, 1.82, 0.53], [1.88, 7.4, 0.49], [3.94, 9.54, 5.03], [7.26, 4.39, 7.19], [3.64, 2.66, 6.77], [6.04, 4.45, 10.13], [7.16, 7.41, 0.29], [8.73, 8.78, 4.0], [1.85, 5.71, 2.32], [3.41, 3.74, 3.93], [9.6, 9.74, 7.0], [4.14, 5.79, 7.01], [1.21, 2.88, 2.17], [8.6, 9.82, 1.02], [1.07, 1.06, 7.4], [3.25, 10.34, 2.36], [6.68, 2.27, 6.14], [3.23, 4.11, 9.31], [9.87, 7.98, 9.56], [5.53, 4.92, 4.59], [0.25, 6.93, 4.8], [2.7, 6.98, 4.86], [4.51, 6.9, 9.79], [0.96, 10.08, 0.34], [7.1, 5.79, 2.1], [2.0, 1.32, 4.61], [6.93, 9.92, 5.43], [9.42, 6.49, 7.49], [9.16, 3.68, 1.56]]}}, "density": {"method": "The volume that VASP's r²SCAN+rVV10 gave after the learned potential's quench.", "known_error": "It was 4% from the measured density (root mean square) in 45 oxide glasses and dense films.", "g_per_cm3": 2.8}, "thermal_conductivity": {"method": "Calculated by the harmonic theory of Allen and Feldman, in r²SCAN+rVV10 without spin, by our plane-wave PAW DFT code. That relaxed the cell's atoms again at its volume, to 0.003 eV/Å, and found its force constants by perturbation theory, at 500 eV and Γ. They were interpolated to 4×4×4 wavevectors, with the long-ranged forces of the Born charges. A mode's diffusivity sums its couplings to the others by the heat flux, and we gave that sum's delta function a Gaussian's standard deviation of 1.7 meV, which is four spacings of the lower half of the modes. The modes have Bose–Einstein statistics, and the structure is frozen at every temperature. Anharmonicity, the long free paths of sound waves, any electrons' heat and a film's interfaces are left out.", "known_error": "It usually reads low, and it failed its check on films. For about 55 bulk oxide glasses at room temperature, it gave a median 0.8 of the measured value, and 0.65 to 1.1 for eight in ten. About a quarter of those were measured as diffusivities, which we multiplied by our own heat capacities. For 19 oxide and nitride films the median was 0.8 too, but that range was 0.5 to 1.6, and it predicted the changes between one laboratory's films no better than assuming none. In–Zn and In–Ga–Zn oxides read 0.45 to 0.75, and no oxide of Hf or Zr could be checked. Other temperatures are nearly unchecked, and the cold values can be much lower still, as Si₃N₄'s was at 100 K.", "at_300_k_w_per_m_k": 1.18, "along_x_y_and_z_at_300_k_w_per_m_k": [1.22, 1.23, 1.1], "by_temperature_w_per_m_k": {"100 K": 0.476, "150 K": 0.736, "200 K": 0.931, "250 K": 1.08, "300 K": 1.18, "400 K": 1.33, "500 K": 1.42, "600 K": 1.48}}, "dielectric_response": {"method": "Perturbation theory in r²SCAN+rVV10 by our DFT code, on a shifted 2×2×2 mesh, with the ions' part from the harmonic modes at Γ. One soft mode can dominate that part in a cell.", "known_error": "These weren't themselves checked against measurements. In 356 oxide cells both constants were a median 2% above those of a method in VASP, whose static constant erred by about 25% against measured oxides. That one was 1.6 to 1.8 times too high for five of nine films with much La or Zr, and only 0.4 to 0.6 of the four highest measured constants, those of Nb₂O₅, SrTa₂O₆, LaLuO₃ and a bismuth borate.", "electronic_dielectric_constant": 3.09, "static_dielectric_constant": 7.67, "mean_born_charges_e": {"Mg": 2.08, "N": -2.21, "O": -1.87, "Si": 3.25}}, "run_times": ["r²SCAN+rVV10 relaxation, perturbation theory with a field and Allen–Feldman sums in our DFT code (99 atoms): 302 s on 16 vCPUs (AMD EPYC)."]}